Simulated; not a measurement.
{"formula": "Ba6PtCu", "space_group": "R-3", "property": "magnetic moments under pressure", "method": {"name": "r²SCAN, from cells of slightly less and more volume with the shape and atoms relaxed, at 0 K", "program": "dft", "known_error": "In our tests of r²SCAN on three strongly magnetic metals, the net moment's fall with pressure was within 12% of the measured one in two of them, but three times too small in YFe₂, and in 29 crystals whose d ln m/d ln V was 1 or more, another meta-GGA found no magnetic order in half, and typically differed by a factor of two in the rest."}, "notes": ["The values leave out spin–orbit coupling.", "The remaining notes are on the crystal's structure and ground state.", "r²SCAN can give a metal moments that are too large, or that the real one lacks, and can choose the wrong order."], "caution": "The crystal's structure or ground state is in some doubt; see the notes after the results.", "values": {"log_moment_slope_with_log_volume": null, "hydrostatic_bulk_modulus_GPa": 12.4}, "structure": {"cell": {"a": 7.942, "c": 22.65}, "sites": [["Ba", "18f", 0.0079, 0.325, 0.0813], ["Pt", "3a", 0, 0, 0], ["Cu", "3b", 0, 0, 0.5]], "relaxed_in": "r²SCAN", "starting_structure": "a calculated one from the Alexandria database"}, "ground_state": {"method": "r²SCAN", "program": "dft", "energy_above_hull_meV_per_atom": null, "magnetic_order": "ferromagnetic", "kind_of_order_is_decided_in_this_method": false}, "notes_on_the_results": {"notes": ["With 2% less and more volume (steps of 0.02 in ln V), and the shape and atoms relaxed, in the same magnetic order, the pressure changes by +0.26 and −0.24 GPa, which is a bulk modulus of 12.4 GPa. Each 1% of volume changes a by 0.37% and c by 0.27%.", "The remaining notes are on the crystal's structure and ground state.", "The magnetic order is undecided, since no order with opposed spins was tried.", "A first run with spin–orbit coupling lost most or all of the spin moments, or their order. So the values with the coupling are from a repeat by direct minimisation, which ended with a free energy 4.3 meV per atom lower. The first runs, with the coupling and without it, were on the DFT code, and the repeats on 0.2.0."]}, "run_times": {"this_property": ["r²SCAN relaxation in a fixed cell, 5 runs (8 atoms, 245 k-points, spin-polarised): from 31 s (1 step) to 68 s (3 steps) on 16 vCPUs (AMD EPYC), summing to 4.0 min."]}}